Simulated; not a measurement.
{"step": "Mo(N(CH3)2)4* → Mo(CH3NCH2)(N(CH3)2)3* + H*", "covered_by": "C2H5*, 6 in the cell, or 3.4 a nm²", "face": "Mo(110)", "about": "Part of a network of reactions for the thermal atomic layer deposition of Mo on itself. The slab was cut from the crystal at rev-vdW-DF2's lattice (a = 3.149 Å), and is 6.7 Å thick, with its lowest 50% of atoms held. In rev-vdW-DF2's tests of this slab with Cl, CO and an adatom, a finer k-mesh than the energies' moved an energy of adsorption by up to 0.03 eV (1.5%), a wider cell (where the site was the same) by 0.02 eV (0.8%), and more held layers by 0.02 eV (0.9%), where the percentages are of those energies' mean size. ", "method": "Plane-wave PAW DFT in our DFT code. rev-vdW-DF2 made the structures and vibrations, from starts that learned potentials proposed, and r²SCAN+rVV10, optB88-vdW and RPBE are single points on those structures. optB88-vdW is close kin to rev-vdW-DF2, so their agreement shows little. RPBE has no dispersion, so it binds large fragments too weakly, to the slab and to each other. A star marks what is adsorbed. Energies are electronic, with no zero-point energy unless they say so. PET-MAD ran with D3 dispersion. The slab is Mo100, with its lowest 50 atoms held, in a cell of 1.75 nm² by 25 Å, with a dipole correction. Its k-mesh is 2×2 shifted for structures and 3×3 for energies, which are extrapolated from a Gaussian smearing of 0.2 eV. Each energy had a search for lower electronic states. rev-vdW-DF2's also tested for a magnet, and the other methods have spin only where it found one. In a bond or a structure the slab's atoms are marked (s) and the layer's (l), and z is from the slab's highest atom under the layer alone. Atoms count as bonded within 1.22 times the sum of their covalent radii plus 0.1 Å, and hollows of different stacking aren't told apart. Wavenumbers are with the slab held still, so by the reduced mass the stretch of a bond to one of its atoms is too low, by up to about half where that atom is much the lighter. The layer is held still too, so the stretch of a heavy atom's bond to one of its light atoms can be several times too low. The layer's copies are spectators, and whatever the equation names is added to them. Every structure has that same count, which stay whole on the slab but are arranged anew, and its energy is taken against the layer alone, as its own search arranged it, which needn't be the lowest way. What is added can squeeze the spectators into the rest of a small cell, which can cost more than on a wide face at this coverage. Only a metal atom that is added, bare or in a complex, may bond to spectators, and not if one of its ligands is their like. Any other bond to one counts as another species, and so as another step. Whether such a layer would form, or last at a process's temperature, isn't tested here. Each reactant and product is at its lowest found, in a cell of its own with the whole layer. But Mo(N(CH3)2)4* was sought by landing the free molecule, so a lower form may lie behind a barrier. A path may pass through such a form, and the values still count from the given one.", "the_layer_alone_in_rev-vdW-DF2": {"copies_by_their_bonds": {"C to 1 Mo; C to 3 Mo; H to 1 Mo": 3, "C to 1 Mo; C to 3 Mo; H to 1 Mo (×2)": 2, "C to 1 Mo; C to 3 Mo; H to 1 Mo (×3)": 1}}, "search": "The learned potential PET-MAD began 18 scans and 40 guesses with the bonds half made, tried tops in 64 further arrangements of the spectators, and refined the lowest. DFT tried 3 of its lowest paths, and a lower one may exist. Moves between sites, of the spectators too, are taken to be faster than the step.", "known_errors": ["Against 15 barriers of small molecules on Ru, Rh, Ir and NiAl, derived from measurements (three are those of functionals that match molecular beams, one of them RPBE), the mean absolute error was 0.41 eV (46% of the mean size) in rev-vdW-DF2, 0.50 (55%) in r²SCAN+rVV10, 0.35 (39%) in optB88-vdW and 0.16 (18%) in RPBE. On average rev-vdW-DF2 put the 7 from the gas 0.56 eV (77%) too low, the 5 splittings on the surface 0.29 eV (31%) too low and the 3 recombinations 0.28 eV (22%) too high. In rev-vdW-DF2, 29 differences between them of over 0.2 eV (0.87 on average) were 58% off, and 86% had the right sign. So rev-vdW-DF2 missed our pass mark (0.2 eV and 25%, with differences under 50% off and 85% right in sign). RPBE met it. Trends between faces are barely tested. No measured case had a halogen, a precursor or a large ligand, or was on Mo or a silicide.", "In all 26 whole reactions that were checked against tabulated enthalpies (of metal halides, carbonyls and RuO₄), all four methods put the way from the gaseous precursor to the film too far uphill, by a mean 1.6 to 1.9 eV a molecule (47% to 57% of the mean size). Their spread doesn't show this error, and how it's shared among the steps is unknown.", "That check is of clean faces. Among spectators only two values were checked, water's binding among O on Ru and CO's barrier to burning among O on Rh (with 0.44 of a layer, against the measured 0.5), and the mean absolute error was 0.18 eV (20% of the mean size) in rev-vdW-DF2, 0.33 (37%) in r²SCAN+rVV10, 0.18 (21%) in optB88-vdW and 0.27 (30%) in RPBE. These are too few for a pass.", "A lower arrangement may exist. A fragment that is no step's reactant has seldom had such a start.", "Of 161 random states and tops on covered faces, a search twice as long from another seed found one lower by over 0.1 eV for 29 (18%), by 1.12 eV at most, and only a higher one for 25. It found one for 1 of the 2 that had none.", "In 14 random cases with no spin in the narrower cells, VASP's r²SCAN+rVV10 gave the saddles' heights over their two ends within 0.008 eV of this program's on average (1.0% of their mean size), and 0.04 eV at worst."], "outcome": "The top is a saddle that was converged on DFT's forces, with a negative curvature along its mode. DFT relaxations from its two sides gave the structures before and after it. Those could stop at 0.05 eV/Å, so either may be a shelf and no true minimum.", "top_above_the_reactants_eV": {"covered": {"rev-vdW-DF2": 0.45, "r²SCAN+rVV10": 0.49, "optB88-vdW": 0.56, "RPBE": 0.51, "range": "0.11 eV, 22% of their mean size (0.11 eV without RPBE)"}, "clean": {"rev-vdW-DF2": 0.39, "r²SCAN+rVV10": 0.44, "optB88-vdW": 0.45, "RPBE": 0.21}}, "top_above_the_free_molecule_eV": {"covered": {"rev-vdW-DF2": -1.9, "r²SCAN+rVV10": -2.18, "optB88-vdW": -2.07, "RPBE": 2.06, "range": "4.24 eV, 207% of their mean size (0.28 eV without RPBE)", "signs": "differ, but only by RPBE's"}, "clean": {"rev-vdW-DF2": -3.62, "r²SCAN+rVV10": -3.97, "optB88-vdW": -3.53, "RPBE": -0.26}}, "rise_of_the_top_from_the_clean_face_eV": {"rev-vdW-DF2": 1.72, "r²SCAN+rVV10": 1.79, "optB88-vdW": 1.46, "RPBE": 2.32, "range": "0.86 eV, 47% of their mean size (0.33 eV without RPBE)", "signs": "agree"}, "entrance": "PET-MAD pressed the molecule through the layer onto the slab and lifted it off in several ways, and DFT relaxed only the highest point of the lowest one or two, with the height of its centre held and springs that keep its bonds from stretching far, which can raise it. A point whose layer then moved by over 0.8 Å is passed over, so the easiest way in may be lower. It lay 5.3 Å from the slab, and at -0.11 eV against the free molecule in rev-vdW-DF2. So no clear barrier over the gas was seen, but the potential may hide one further in.", "rates": {"about": "By transition-state theory, at kT/h over the highest in free energy of the top and the two sides, with no tunnelling, diffusion or count of equivalent paths. Where two fragments meet, a constant is per site, and is to be multiplied by both coverages. The adsorbate's atoms vibrate harmonically on a rigid slab, with imaginary modes and those under 50 cm⁻¹ raised to that, which understates the entropy of what is loosely bound. They leave out the layer's own vibrations and the entropy of its arrangements. The products apart have no energy here, so no rise to them is counted.", "°C": [200, 300, 400], "forward": {"rev-vdW-DF2_zero_point_change_to_the_top_eV": -0.15, "rev-vdW-DF2_prefactor_over_the_top_at_300_°C_per_s": "4.6e+12", "log10_rate_constant_per_s": {"rev-vdW-DF2": [9.4, 10.0, 10.4], "r²SCAN+rVV10": [9.0, 9.7, 10.2], "optB88-vdW": [8.2, 9.1, 9.6], "RPBE": [8.8, 9.5, 10.0], "range": [1.2, 0.9, 0.8], "range_without_RPBE": [1.2, 0.9, 0.8]}}, "from_the_gas": {"about": "Of an ideal gas that is trapped at every collision, and then either leaves or takes this step, on 15 sites a nm². It assumes a free way to where the path begins, which may be a ready hole in the layer, so the real chance may be orders of magnitude lower.", "collisions_per_site_and_s_at_10_Pa": [4900.0, 4400.0, 4100.0], "log10_chance_per_collision_if_the_way_in_is_free": {"rev-vdW-DF2": [0.0, 0.0, 0.0], "r²SCAN+rVV10": [0.0, 0.0, 0.0], "optB88-vdW": [0.0, 0.0, 0.0], "RPBE": [-30.5, -26.8, -24.2], "range": [30.5, 26.8, 24.2], "range_without_RPBE": [0.0, 0.0, 0.0]}}}, "in_rev-vdW-DF2": {"apart": {"Mo(N(CH3)2)4*": "Mo to 3 Mo; N to 1 Mo (×3)"}, "along_the_path": {"before": {"eV_against_the_top_on_the_structures_mesh": -0.36, "parting_C20–H21_Å": 1.13, "bonded": "Mo to 3 Mo; N to 1 Mo (×3)"}, "top": {"eV_against_the_top_on_the_structures_mesh": 0.0, "parting_C20–H21_Å": 1.49, "bonded": "Mo to 3 Mo; N to 1 Mo (×3); C to 1 Mo; H to 1 Mo"}, "after": {"eV_against_the_top_on_the_structures_mesh": -0.94, "parting_C20–H21_Å": 2.68, "bonded": "Mo to 3 Mo; N to 1 Mo (×3); C to 3 Mo; H to 3 Mo"}}, "at_the_top": {"bonds_to_the_slab_Å": {"Mo1–Mo(s)": [2.65, 2.83, 2.84], "N6–Mo(s)": [2.27], "N15–Mo(s)": [2.28], "C20–Mo(s)": [2.47], "H21–Mo(s)": [1.84], "N24–Mo(s)": [2.17]}, "own_bonds_Å": {"Mo1–N6": 2.11, "C2–N6": 1.47, "N6–C7": 1.48, "Mo1–N15": 2.08, "C11–N15": 1.48, "N15–C16": 1.47, "Mo1–N24": 2.18, "C20–N24": 1.44, "N24–C25": 1.46, "Mo1–N33": 2.07, "C29–N33": 1.45, "N33–C34": 1.45}, "bader_charge_e": -1.0, "bader_charges_e": {"Mo1": 1.31, "C2": 0.3, "N6": -1.09, "C7": 0.29, "C11": 0.3, "N15": -1.08, "C16": 0.3, "C20": 0.15, "N24": -1.09, "C25": 0.3, "C29": 0.33, "N33": -1.04, "C34": 0.34}, "work_function_eV": {"the_layer_alone": 3.22, "with_it": 3.01}, "wavenumbers_cm-1": "1039i 62 67 76 80 103 123 129 143 167 174 181 190 200 211 218 222 228 233 243 244 263 268 280 297 301 318 323 333 339 362 378 440 469 477 512 514 519 523 629 811 898 899 920 928 975 990 998 1022 1041 1045 1053 1077 1080 1083 1091 1095 1101 1109 1127 1130 1172 1178 1193 1202 1347 1354 1359 1364 1372 1375 1384 1386 1392 1393 1399 1402 1406 1413 1419 1423 1428 1436 1437 1439 1446 1450 1620 2637 2717 2788 2821 2832 2842 2850 2866 2879 2883 2886 2888 2896 2940 2948 2991 2997 3005 3008 3022 3044 3045 3073", "to_the_nearest_spectators_Å": ["H12–H(l) 1.87", "H8–H(l) 1.95", "H13–H(l) 1.96"], "structure_Å": "Mo1 0.00 0.00 2.33; C2 -1.11 2.87 2.78; H3 -2.04 2.43 2.41; H4 -1.06 3.90 2.36; H5 -1.15 2.96 3.88; N6 0.07 2.10 2.33; C7 1.21 2.63 3.11; H8 1.20 3.73 3.06; H9 2.16 2.29 2.68; H10 1.15 2.32 4.17; C11 -1.78 -2.09 3.19; H12 -2.58 -2.80 2.92; H13 -0.82 -2.59 3.03; H14 -1.87 -1.85 4.26; N15 -1.89 -0.87 2.37; C16 -3.07 -0.16 2.86; H17 -3.98 -0.75 2.60; H18 -3.18 0.81 2.37; H19 -3.05 -0.03 3.96; C20 1.97 -2.63 2.24; H21 3.13 -2.89 1.35; H22 2.57 -2.96 3.11; H23 1.02 -3.16 2.22; N24 1.82 -1.20 2.16; C25 3.01 -0.57 2.71; H26 3.18 -0.85 3.76; H27 3.92 -0.93 2.14; H28 2.98 0.52 2.62; C29 -0.59 0.52 5.29; H30 -1.24 1.23 4.77; H31 -1.24 -0.16 5.89; H32 0.02 1.08 6.03; N33 0.25 -0.23 4.37; C34 0.97 -1.22 5.14; H35 0.27 -1.84 5.75; H36 1.53 -1.91 4.51; H37 1.67 -0.75 5.86; Mo(s) -1.51 -0.95 0.13; Mo(s) 1.21 -0.80 0.11; Mo(s) 0.34 1.74 0.11; Mo(s) 2.12 -3.37 -0.11; H(l) -3.79 -3.74 1.83; H(l) 2.52 4.58 1.91; H(l) -1.06 -4.11 1.81"}}, "notes": ["In RPBE the reactant lies above the free molecule at this structure, so barriers and rates from that state mean little there."], "doubts": ["Some of these results are doubtful; see the notes after them."], "notes_on_the_results": {"doubts": ["In rev-vdW-DF2 1 of 4 starts of Mo(N(CH3)2)4* on the clean face didn't stay as they were. The lowest of those became Mo(N(CH3)2)3* + N(CH3)2*, 0.15 eV above the given state, which may be short-lived."]}, "run_times": ["a search for a fragment's layers with the learned potential PET-MAD (233 atoms): 8,988 s on 16 vCPUs (AMD EPYC).", "anneals by molecular dynamics, and relaxations with a learned potential, and not DFT (142 atoms): 58 s on one shared H100.", "relaxations with a learned potential, and not DFT (142 atoms): 1 s on one shared H100.", "rev-vdW-DF2 relaxation of a slab in our DFT code, 4 runs (142 atoms): 191 to 238 s each on 16 vCPUs (AMD EPYC).", "rev-vdW-DF2 single point on a slab in our DFT code, with a search for lower electronic states, 2 runs (142 atoms): 86 to 806 s each on 16 vCPUs (AMD EPYC, Intel Xeon).", "a search for a fragment's poses with the learned potential PET-MAD (137 atoms): 849 s on 16 vCPUs (AMD EPYC).", "a search for a step's saddles with the learned potential PET-MAD, 2 runs (137 to 179 atoms): 700 to 2,933 s each on 16 vCPUs (AMD EPYC).", "a search for a fragment's poses among spectators with the learned potential PET-MAD (179 atoms): 2,939 s on 16 vCPUs (Intel Xeon).", "rev-vdW-DF2 search for a saddle and its ends in our DFT code, with the learned potential PET-MAD choosing the steps (179 atoms): 2,796 s on 16 vCPUs (AMD EPYC).", "r²SCAN+rVV10 single point on a slab in our DFT code, with a search for lower electronic states, 2 runs (142 to 179 atoms): 381 to 583 s each on 16 vCPUs (AMD EPYC, Intel Xeon).", "optB88-vdW single point on a slab in our DFT code, with a search for lower electronic states, 2 runs (142 to 179 atoms): 124 to 231 s each on 16 vCPUs (AMD EPYC, Intel Xeon).", "RPBE single point on a slab in our DFT code, with a search for lower electronic states, 2 runs (142 to 179 atoms): 85 to 103 s each on 16 vCPUs (AMD EPYC).", "a run of our DFT code that needed more memory (179 atoms): 403 s on 16 vCPUs (Intel Xeon).", "rev-vdW-DF2 single point on a slab in our DFT code, with a search for lower electronic states (179 atoms): 287 s on 32 vCPUs (AMD EPYC).", "rev-vdW-DF2 force constants of an adsorbate by finite differences in our DFT code, 7 runs (179 atoms): 1,496 to 5,672 s each on 16 vCPUs (AMD EPYC, Intel Xeon)."]}